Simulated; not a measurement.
{"formula": "TlTe", "space_group": "I4/mcm", "property": "electric field gradients and quadrupole couplings", "method": {"name": "r²SCAN+rVV10", "program": "dft", "known_error": "In our tests on 74 crystals, 83 quadrupole couplings of various elements lay typically 10% from the measured ones, and within 25% four times in five, though small ones can be far off."}, "notes": ["The gradients are for atoms at rest. Vzz is the tensor's principal value of largest size. A site's number counts its element's sites in the structure's order.", "Spin–orbit coupling is left out, which can move the gradients at and beside Tl and Te. In our tests it moved some heavy elements' by next to nothing, and Bi's in Bi₂Se₃ by over half.", "We haven't compared a gradient at Tl with measurement, so the known error doesn't cover it."], "caution": "Some of these results are doubtful; see the notes after them.", "structure": {"cell": {"a": 13, "c": 6.171}, "sites": [["Tl", "16k", 0.0801, 0.2297, 0], ["Te", "4a", 0, 0, 0.25], ["Te", "4d", 0, 0.5, 0], ["Te", "8h", 0.1638, 0.6638, 0]], "relaxed_in": "r²SCAN+rVV10", "starting_structure": "a measured one from the Crystallography Open Database"}, "values": {"sites": {"Tl": {"Vzz_1e21_V_per_m2": 2.78, "asymmetry": 0.78}, "Te1": {"Vzz_1e21_V_per_m2": 57.2, "asymmetry": 0.0, "Vzz_axis": "along c (towards a neighbouring Te)"}, "Te2": {"Vzz_1e21_V_per_m2": -75.9, "asymmetry": 0.36, "Vzz_axis": "at right angles to c"}, "Te3": {"Vzz_1e21_V_per_m2": 22.7, "asymmetry": 0.69, "Vzz_axis": "at right angles to c (towards a neighbouring Te)"}}}, "ground_state": {"method": "r²SCAN+rVV10", "program": "dft", "energy_above_hull_meV_per_atom": 0, "magnetic_order": "none"}, "notes_on_the_results": {"notes": ["By Löwdin's projections, Te1's p orbital along the axis of Vzz holds 1.10 electrons, and the two across it 1.53 each on average; Te2's p orbital along the axis of Vzz holds 1.67 electrons, and the two across it 1.13 each on average; Te3's p orbital along the axis of Vzz holds 1.30 electrons, and the two across it 1.48 each on average. These counts move charge from anions to cations, so they compare only between sites with like neighbours, and to about 0.03 electron. In our tests such counts followed large changes of a gradient, but not always those of about 10%.", "At Tl, a coarser mesh of k-points may change the gradient by up to a quarter, or by 0.04 × 10²¹ V/m² where it is small."]}, "run_times": {"this_property": ["r²SCAN+rVV10 single point with electric field gradients, 2 runs (16 atoms): 20 s (180 k-points) and 27 s (375 k-points) on 16 vCPUs (AMD EPYC).", "r²SCAN+rVV10 single point (16 atoms, 180 k-points): 22 s on 16 vCPUs (AMD EPYC).", "Together these used 18 vCPU-minutes."]}}